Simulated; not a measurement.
{"formula": "HfRhGa2", "space_group": "Cmcm", "property": "optical response and colour of a metal", "method": {"name": "r²SCAN", "program": "dft", "known_error": "In our tests on 21 metals, its reflectance near 633 nm missed the measured one by 4 percentage points in the median, but by 19 to 28 in copper, TiN and AuAl₂, and in an earlier test by 38 in VN."}, "notes": ["The spectrum is that of independent particles, without local fields or spin–orbit coupling. The free electrons' damping isn't calculated, but taken as 0.1 eV. The transitions between bands are smeared by 0.1 eV, and their lifetimes, which would smooth peaks and dips, are left out.", "A reflectance is a flat surface's at normal incidence, and the colour is that of its mirror reflection in daylight. They and ε are means over polarisations. The film is free-standing and has that mean ε, and the sunlight is AM1.5G. The sphere is far smaller than the wavelength, and a value for a range is a mean over photon energy. The dip is the lowest clear local minimum from 390 to 750 nm, and its place is only rough.", "The lowest plasmon is taken as the first energy at which ε₁ rises through zero with an ε₂ under 2, or under 5 if that zero is sharp. The strongest peak of energy loss can lie far higher. Over 8 eV ε₁ often grazes zero, so the plasmon can be many eV wide, and another zero could have counted. Its energy hasn't been tested against measurement."], "structure": {"cell": {"a": 4.194, "b": 9.672, "c": 6.376}, "sites": [["Hf", "4c", 0, 0.0815, 0.25], ["Rh", "4c", 0, 0.7981, 0.25], ["Ga", "8f", 0, 0.3706, 0.0484]], "relaxed_in": "r²SCAN", "starting_structure": "a calculated one from the Alexandria database"}, "values": {"unscreened_plasma_energy_of_free_electrons_eV": 4.31, "least_unscreened_plasma_energy_over_polarisations_eV": 3.32, "polarisation_of_plasmon_and_onset": "along a", "lowest_plasmon_eV": 17.14, "interband_onset_eV": null, "reflectance_percent": {"450 nm": 48, "550 nm": 47, "633 nm": 53, "650 nm": 54}, "permittivity_at_633_nm": {"ε1": -1.1, "ε2": 17}, "dip_in_reflectance": {"wavelength_nm": 510, "reflectance_percent": 44}, "interband_ε2": {"0.5 eV": 32, "0.75 eV": 24, "1 eV": 20, "1.25 eV": 22, "1.5 eV": 33, "2 eV": 17, "3 eV": 14, "5 eV": 11}, "plasmonic_quality_−ε1/ε2_at_633_nm": 0.06, "colour_CIELAB": {"L*": 74, "a*": 6, "b*": 1, "C*": 6}, "sunlight_absorbed_by_an_opaque_piece_percent": 45, "daylight_through_a_10_nm_film_percent": 29, "width_of_hyperbolic_range_eV": 0.0, "absorption_of_a_small_sphere_in_water_um2_per_um3": {"400 to 700 nm": 15, "700 to 1350 nm": 5.0}, "mean_interband_ε2_from_800_to_2500_nm": 25}, "ground_state": {"method": "r²SCAN", "program": "dft", "energy_above_hull_meV_per_atom": 34, "magnetic_order": "none"}, "notes_on_the_results": {"notes": ["The free electrons' plasma energy is 4.31 eV (5.1 along a, 4.4 along b and 3.3 along c). The plasmon is given for light polarised along a, where the crystal conducts best. That polarisation's ε₁ first rises through zero at 1.71 eV, but with an ε₂ of 18 that is too damped to count as a plasmon. The lowest zero that is sharp, or has little loss, is the plasmon at 17.14 eV.", "Up to 8 eV, the mean ε₂ of the transitions between bands has local peaks of 34 at 1.5 eV and 17 at 2.8 eV. For light polarised along a, the ε₂ of the transitions between bands is already over 1 at 0.3 eV, the lowest energy that is looked at, so no onset is given. A clear window, in which it stays under 1 just above the plasmon, is looked for only where the plasmon lies under 5 eV.", "At 633 nm, by axis, ε is −3.4 + 17i along a, 2.0 + 17i along b and −1.8 + 18i along c. Depending on the polarisation, it reflects 55% along a, 49% along b and 54% along c, a contrast of 7 points by the unrounded values.", "The absorption of a small sphere of it in water has no strong, clear peak between 0.5 and 5 eV, but rises to 43 μm² per μm³ by 5 eV. The sphere's plasmon needs ε₁ near −3.5 and a small ε₂.", "From 2.77 eV to 4.79 eV, ε₁ is negative for one polarisation and positive for another, and that is the widest of several such stretches. But to count as hyperbolic it has to be larger in size than ε₂ in both, and no such range is 0.05 eV wide. Within that stretch it comes nearest at 3.04 eV, where ε is 3.5 + 8.9i along a, −5.6 + 16i along b and 1.8 + 15i along c.", "The remaining notes are on the crystal's structure and ground state.", "The crystal lies 34 meV per atom above another structure of this formula, one from Alexandria in space group I4mm."]}, "run_times": {"this_property": ["r²SCAN single point with independent-particle optics (8 atoms, 540 k-points, 270-point k-mesh for the optics, 130 bands, k·p interpolation between the k-points): 66 s on 4 vCPUs (AMD EPYC)."]}}